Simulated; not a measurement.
{"formula": "Ra2VCl6", "space_group": "P2_1/c", "property": "relaxed structure and formation energy", "method": {"name": "r²SCAN+U+rVV10 (U = 1 eV on V)", "program": "dft", "known_error": "On oxides and halides with a U in our tests, it missed measured formation enthalpies by 0.03 eV per atom and volumes by 2% on average."}, "notes": ["DFT took every step of the relaxation. No distortion of lower symmetry was looked for, except any that an order of spins or orbitals brings, so the crystal may be unstable against one.", "The values with spin–orbit coupling rest on a further run, with no atom moved and the spins started along c. All the others leave it out.", "The hull is built from a list of measured and predicted phases of these elements, in the same method. Most of those were relaxed by a learned potential and then loosely by DFT, which in a few left the potential's cell as it was.", "The energies of the metals with a U, and of O₂, F₂ and Cl₂, each have a shift that is fitted to measured formation enthalpies.", "A label such as Cl1 counts that element's sites, in the structure's order.", "The formation energy is relative to bcc Ra, V's fitted energy and Cl₂'s fitted energy.", "Nearly all the compounds of Ra from which the hull is built are copies of like elements' compounds, so a missing competing phase is likelier than usual.", "Radium has no stable isotope, so this crystal is radioactive.", "In our tests on five chlorides and bromides, the gap in r²SCAN with a U was up to 1.5 eV too narrow.", "r²SCAN+U+rVV10 can choose the wrong magnetic order, or give one to a crystal that really has none."], "caution": "Some of these results are doubtful; see the notes after them.", "structure": {"cell": {"a": 6.976, "b": 6.915, "c": 12.043, "beta": 125.27}, "sites": [["Ra", "4e", 0.2541, 0.0221, 0.7509], ["V", "2a", 0, 0, 0], ["Cl", "4e", 0.2103, -0.0036, 0.2484], ["Cl", "4e", 0.2457, 0.7301, 0.0184], ["Cl", "4e", 0.2892, 0.2278, 0.0205]], "relaxed_in": "r²SCAN+U+rVV10 (U = 1 eV on V)", "before_relaxation": {"source": "a guess, made by putting other elements into another crystal's structure, with its cell estimated from like compounds, by learned potentials and a fit to DFT's volumes", "space_group": "P2_1/c", "cell": {"a": 6.619, "b": 7.295, "c": 11.709, "beta": 123.99}, "sites": [["Ra", "4e", 0.2825, 0.103, 0.743], ["V", "2a", 0, 0, 0], ["Cl", "4e", 0.1538, 0.0217, 0.2504], ["Cl", "4e", 0.2067, 0.715, 0.0511], ["Cl", "4e", 0.3587, 0.1626, 0.0455]]}}, "values": {"formation_energy_eV_per_atom": -2.474, "energy_above_hull_meV_per_atom": 0, "band_gap_eV": 3.01, "gap_is_direct": false, "least_direct_gap_eV": 3.14, "density_g_per_cm3": 5.01, "volume_Å3_per_atom": 26.35, "magnetic_order": "antiferromagnetic", "kind_of_order_is_decided_in_this_method": true, "net_moment_μB_per_formula_unit": 0.0, "formation_energy_with_spin_orbit_eV_per_atom": -2.471, "band_gap_with_spin_orbit_eV": 3.02, "dimensions_of_bonding": 3, "is_polar": false, "nearest_neighbours_Å": {"V–Cl": 2.46, "Ra–Cl": 3.25}, "neighbours": {"Ra": "12 Cl at 3.25 to 3.86 Å [RaCl₁₂ cuboctahedron]", "V": "6 Cl at 2.46 Å [VCl₆ octahedron]", "Cl1": "1 V at 2.46 Å and 4 Ra at 3.25 to 3.73 Å", "Cl2": "1 V at 2.46 Å and 4 Ra (3 at 3.27 to 3.42 and 1 at 3.83 Å)", "Cl3": "1 V at 2.46 Å and 4 Ra (3 at 3.25 to 3.42 and 1 at 3.86 Å)"}, "lowest_mixture_of_other_formulas": [{"formula": "RaCl2", "space_group": "Pnma", "share_of_atoms": 0.667, "formation_energy_eV_per_atom": -2.896, "structure_is_by_analogy": true}, {"formula": "VCl2", "space_group": "P-3m1", "share_of_atoms": 0.333, "formation_energy_eV_per_atom": -1.623, "structure_is_from": "the Materials Project"}], "energy_above_that_mixture_meV_per_atom": -3}, "notes_on_the_results": {"notes": ["The crystal's relaxation moved far from the starting structure.", "Through its 12 Cl, Ra shares faces with 6 Ra and 4 V, and corners with 12 Ra. Through its 6 Cl, V shares faces with 8 Ra.", "Another structure of this formula, one built by analogy with a form of Ba₂VCl₆, in space group P2_1/c too, lies 4 meV per atom above the crystal, which counts as a tie, and its volume is about 7% larger.", "Occupations of the d shells' natural orbitals, out of 1 for each spin, with U = 1 eV on V: V, majority 0.99 × 2, 0.98, 0.17 × 2 and minority 0.14 × 2, 0.04 × 3.", "The band gap is indirect, from the zone-boundary point k = (0.5, 0.5, 0) to Γ. The least direct gap lies at Γ. Here k is in the reciprocal axes of the conventional cell."]}, "run_times": {"relaxation_and_ground_state": ["r²SCAN+U+rVV10 single point, 14 runs (spin-polarised): from 16 s (18 atoms, 24 k-points, light settings) to 91 s (18 atoms, 90 k-points) on 16 vCPUs, summing to 10 min.", "r²SCAN+U+rVV10 single point (18 atoms, 24 k-points, light settings): 58 s on 4 vCPUs (Intel Xeon).", "r²SCAN+U+rVV10 relaxation (18 atoms, 24 k-points, spin-polarised, 15 steps): 9.1 min on 16 vCPUs (Intel Xeon).", "r²SCAN+U+rVV10 single point with band energies, 3 runs (18 atoms, spin-polarised): from 61 s (18 k-points, bands at 13 k-points) to 2.9 min (90 k-points, bands at 34 k-points) on 16 vCPUs (Intel Xeon), summing to 6.8 min.", "r²SCAN+U+rVV10+SOC single point with band energies (18 atoms, 18 k-points, bands at 13 k-points): 5.8 min on 16 vCPUs (Intel Xeon).", "Together these used 8.5 vCPU-hours."]}}